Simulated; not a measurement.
{"series": "Knocking GeCl off Ge(100)-(2×1), with one Cl on each dimer atom, from atom 48", "what_changes": "the kick's angle from the normal, at one azimuth", "about": "These values are gathered from the members' own records, and the series may have further members that aren't given here. A pair of members is compared in the methods that have both. The methods disagree on it if two put it in opposite orders, each by more than any stated margin, and it's otherwise too close to tell if one is within that margin. Signs are counted likewise. A percentage is null where the mean size is within the margin. Agreement between methods doesn't show that they're right.", "quantities": [{"quantity": "the least kick that takes it off, in eV", "methods_and_checks": ["Molecular dynamics in r²SCAN in VASP, on few k-points, with each threshold found to within 3%. Where surfaces are compared, each has one site, chosen for its few bonds to the host, and beside a foreign atom if any is. It needn't be the easiest site. A group's atoms all get the same velocity, and the threshold for a recoil of just one of them could be quite different. A sample was searched again in other functionals. Three thresholds in r²SCAN were checked against electron-beam damage. A threshold's largest part is the energy to free an atom, which was checked by 24 elements' cohesive energies, without zero-point or spin–orbit terms. In r²SCAN those are a mean of 0.36 eV (6%) off, and the differences between elements 0.51 eV (25%), of which 94% have the right sign. The three thresholds meet the marks that were set beforehand, but those differences miss theirs, of 20%, so a comparison between elemental solids is rough."], "members": [{"member": "0°", "r²SCAN": 6.32}, {"member": "25°", "note": "GeCl₂ leaves.", "r²SCAN": 6.06}, {"member": "50°", "note": "After a weaker kick it comes back while moving fast sideways, and might then bounce off.", "r²SCAN": 9.98}]}, {"quantity": "the frozen removal energy, in eV", "methods_and_checks": ["In VASP, on few k-points. The energy to take the kicked atoms far away with every atom frozen, theirs and the slab's, as single points on the r²SCAN structure. The slab and the free atoms are each neutral, and each the lowest that a few starting spins led to. The other methods start from r²SCAN's electronic states, and only rVV10 has long-range dispersion. Nothing relaxes, so it's more than a desorption energy. It can't be measured."], "members": [{"member": "0°", "r²SCAN": 4.82, "r²SCAN+rVV10": 5.09, "PBEsol": 4.69, "RPBE": 3.73, "HSE06": 4.87}, {"member": "25°", "r²SCAN": 4.82, "r²SCAN+rVV10": 5.09, "PBEsol": 4.69, "RPBE": 3.73, "HSE06": 4.87}, {"member": "50°", "r²SCAN": 4.82, "r²SCAN+rVV10": 5.09, "PBEsol": 4.69, "RPBE": 3.73, "HSE06": 4.87}], "agreement": {"margin": 0.1, "all methods": {"on_each_member's_sign": {"agree": 3, "disagree": 0}, "on_each_pair's_order": {"agree": 0, "disagree": 0, "too_close_to_tell": 3}}, "r²SCAN+rVV10 against r²SCAN": {"on_each_member's_sign": {"agree": 3, "disagree": 0}, "on_each_pair's_order": {"agree": 0, "disagree": 0, "too_close_to_tell": 3}, "mean_difference": 0.27, "mean_absolute_difference_as_percent_of_the_mean_size": 5.6, "mean_absolute_difference_in_changes_between_members_as_percent_of_their_mean_size": null}, "PBEsol against r²SCAN": {"on_each_member's_sign": {"agree": 3, "disagree": 0}, "on_each_pair's_order": {"agree": 0, "disagree": 0, "too_close_to_tell": 3}, "mean_difference": -0.13, "mean_absolute_difference_as_percent_of_the_mean_size": 2.7, "mean_absolute_difference_in_changes_between_members_as_percent_of_their_mean_size": null}, "RPBE against r²SCAN": {"on_each_member's_sign": {"agree": 3, "disagree": 0}, "on_each_pair's_order": {"agree": 0, "disagree": 0, "too_close_to_tell": 3}, "mean_difference": -1.09, "mean_absolute_difference_as_percent_of_the_mean_size": 22.6, "mean_absolute_difference_in_changes_between_members_as_percent_of_their_mean_size": null}, "HSE06 against r²SCAN": {"on_each_member's_sign": {"agree": 3, "disagree": 0}, "on_each_pair's_order": {"agree": 0, "disagree": 0, "too_close_to_tell": 3}, "mean_difference": 0.05, "mean_absolute_difference_as_percent_of_the_mean_size": 1.0, "mean_absolute_difference_in_changes_between_members_as_percent_of_their_mean_size": null}}}]}